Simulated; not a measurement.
{"formula": "NaOsO3", "space_group": "Pnma", "property": "the elastic constants, and the bulk, shear and Young's moduli", "method": {"name": "small strains, starting from the crystal as relaxed in RPBE", "program": "our DFT code", "run_in": "RPBE", "as_run": ["Our DFT code strained the relaxed crystal, in RPBE."], "in_general": "The cell is strained slightly along each independent direction, its atoms are relaxed, and the elastic constants are read from the stresses, in the ground state's own method and magnetic order. The moduli are Hill's means for a dense polycrystal at 0 K. They say how a perfect crystal gives at first, and nothing of when it yields or breaks. Our DFT code, VASP or ABINIT gives the forces and stresses, and our own scripts fit the constants to them. Outside our DFT code they also relax the atoms, and they correct VASP's stress for its cutoff."}, "notes": ["Our DFT code strained the relaxed crystal, in RPBE."], "values": {"bulk_modulus_in_GPa": 145, "shear_modulus_in_GPa": 87, "Young's_modulus_in_GPa": 218}, "structure": {"cell": {"a": 5.466, "b": 7.704, "c": 5.43}, "sites": [["Na", "4c", 0.0275, 0.25, 0.4937], ["Os", "4a", 0, 0, 0], ["O", "4c", 0.4924, 0.25, 0.5731], ["O", "8d", 0.2148, 0.5368, 0.7139]], "relaxed_in": "RPBE", "starting_structure": "a calculated one from the Materials Project"}, "notes_on_the_results": {"notes": ["Elastic constants in GPa (atoms relaxed under strains of about 1%, x along a and y in the plane of a and b): C₁₁ = 254, C₁₂ = 67.6, C₁₃ = 122, C₂₂ = 318, C₂₃ = 53.1, C₃₃ = 246, C₄₄ = 67.9, C₅₅ = 128, C₆₆ = 70.2.", "A polycrystal, by Hill's mean: bulk modulus 145 GPa, shear modulus 87.3 GPa, Young's modulus 218 GPa, Poisson's ratio 0.25."]}, "run_times": {"this_calculation": ["Our DFT code, RPBE relaxation in a fixed cell for the elastic constants, 7 runs (20 atoms, 1,296 k-points, spin-polarised): from 65 s (1 step) to 8.5 min (5 steps) on 16 vCPUs, summing to 35 min.", "Our DFT code, RPBE single point for the elastic constants (20 atoms, 1,296 k-points, spin-polarised): 79 s on 16 vCPUs (AMD EPYC).", "Together these used 9.7 vCPU-hours."]}}